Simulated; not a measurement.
{"formula": "Hf2Pt9In", "space_group": "P4/mmm", "property": "plasma frequency and Fermi velocity", "method": {"name": "r²SCAN", "program": "The DFT code and BoltzTraP2 26.3.1", "known_error": "In our tests on 28 metals, its plasma frequencies missed the measured ones by 13% in the median and were mostly too high, most of all in the magnets Fe and FeSn, at 1.7 and 2.6 times the measured."}, "notes": ["BoltzTraP2 interpolated the bands from 693 irreducible k-points. The sums over the Fermi surface are at 300 K, without spin–orbit coupling. The plasma frequency is Drude's, unscreened. All electrons are taken to have one mean free path λ, which isn't calculated. Correlations that make electrons heavier are left out."], "values": {"plasma_frequency_eV": 2.76, "rms_fermi_velocity_1e5_m_per_s": 3.69, "resistivity_times_mean_free_path_1e-16_ohm_m2": 26.6, "lowest_plasma_frequency_eV": 2.37, "highest_plasma_frequency_eV": 2.93, "resistivity_times_mean_free_path_along_best_axis_1e-16_ohm_m2": 24.0, "resistivity_times_mean_free_path_along_worst_axis_1e-16_ohm_m2": 33.8}, "structure": {"cell": {"a": 4.009, "c": 12.026}, "sites": [["Hf", "2g", 0, 0, 0.3317], ["Pt", "1c", 0.5, 0.5, 0], ["Pt", "2e", 0, 0.5, 0.5], ["Pt", "2h", 0.5, 0.5, 0.3349], ["Pt", "4i", 0, 0.5, 0.1712], ["In", "1a", 0, 0, 0]], "relaxed_in": "r²SCAN", "starting_structure": "a calculated one from the Alexandria database"}, "ground_state": {"method": "r²SCAN", "program": "dft", "energy_above_hull_meV_per_atom": 0, "magnetic_order": "none"}, "notes_on_the_results": {"notes": ["The plasma frequency is 2.93 eV in the ab plane and 2.37 along c, with a root mean square of 2.76. On their own k-mesh, these sums have 0.34 states per eV and atom at the Fermi level.", "The resistivity times λ is 24.0 × 10⁻¹⁶ Ω m² in the ab plane and 33.8 along c, with a harmonic mean of 26.6."]}, "run_times": {"this_property": ["r²SCAN single point with band energies (12 atoms, 256 k-points, bands at 50 k-points): 27 s on 4 vCPUs (AMD EPYC).", "r²SCAN single point with band energies, 6 runs (12 atoms, 256 k-points): from 15 s (bands at 115 k-points) to 37 s (bands at 320 k-points) on 16 vCPUs (AMD EPYC), summing to 2.5 min.", "BoltzTraP2, band interpolation and Boltzmann transport, 4 runs (12 atoms, 9 bands): from 4 s (50 irreducible k-points) to 9 s (693 irreducible k-points) on 4 vCPUs (AMD EPYC), summing to 23 s.", "Together these used 43 vCPU-minutes."]}}